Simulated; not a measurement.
{"property": "the formation energy and dipole of a step, from a vicinal face", "crystal": "TiN, in the rock salt structure", "terrace": "N-ended (111)", "step": "the A step (close-packed, with a square microfacet)", "vicinal_face": "(113)", "PBEsol_sizes_ang": {"terraces' width": 4.3, "step's period": 2.98, "step's height": 2.43}, "series": ["The A step (close-packed, with a square microfacet) on N-ended TiN(111), by the terraces' width", "The A step (close-packed, with a square microfacet) between N-ended (111) terraces, on the (113) faces of rock salt crystals, by the crystal"], "method": "Plane-wave PAW DFT in VASP 6.6.1, in r²SCAN+rVV10, PBEsol, RPBE and LDA, with the datasets N and Ti_pv (made for PBE), a cutoff of 500 eV and 0.3 eV of first-order Methfessel–Paxton smearing, from which the energies are extrapolated to none. In rVV10, b is 11.95. PBEsol relaxed the atoms, keeping their symmetry, until no force passed 0.005 eV/Å, with rough real-space projectors and 55 k-points in the whole zone. Each method's energy is a single point on that structure, stretched to the method's own bulk lattice, on 264 k-points in PBEsol and as dense a mesh in the others. Each slab's energy includes a small correction for the truncation of its Ewald sum. The runs have no spin. There is no spin–orbit, zero-point or thermal term. No reconstruction was tried, though some real faces and edges have one.", "definitions": "A vicinal face is a regular staircase of terraces and steps, each one layer high. The step's energy is the face's energy less that of its terraces, for each period or length of step, so it includes the steps' interaction at this spacing. The terraces' part is read from a straight line through the energies of relaxed flat slabs of 3 to 11 layers, whose single points have 1369 k-points, at as many Ti atoms for the area projected on the terrace. That fit, and the mean that gives the terrace's work function, weight the thicker slabs more. The edge can end at different rows of atoms, and 2 such endings are given, from the lowest in PBEsol up. Each is the one that lacks fewest neighbours for its composition, of those in which each of the layer's planes ends in a whole row. Compositions that are off by 1.5 atoms or more in each period weren't tried, nor edges with a singly bonded atom. No edge with partly filled rows or swapped atoms was tried. An edge with more or less N has an energy that depends on the chemical potentials. It's given midway between the limits that the pure elements set at 0 K (with N as N₂ gas), and at each limit, though other compounds may narrow that range. This terrace's planes have each element in turn, and a layer is one of each. Its surface energy is given at the midway potentials too, where its other ending may be the lower. The dipole is the fall in the work function from the flat terrace's, times the face's area for each period of step and the vacuum's permittivity, and is positive with its positive end outward. Each slab was cut from the bulk crystal with a centre of inversion, so that its two faces are alike, and no atom is held. Lengths are in Å, and atoms are listed from the outermost in. Neighbours are those within 2.53 Å as cut. An atom's move and the mean change in its distances to them are from the slab as cut. Its d centre is the mean energy of its filled d states, relative to the Fermi level.", "known_errors": "This method missed our check against 13 measured step energies, some of which are free energies at high temperature. r²SCAN+rVV10's median error was 17% (PBEsol 11%, LDA 14%, RPBE 41%), within our mark of 20%, but only 61% of clearly different pairs came in the right order, where we asked for 80%. Its eight values on Cu, Ag, Pt and Pb were all within 20%, and two on TiN(100) within 31%. On Nb(110) it was five times the measured value, whose surface probably held oxygen. Its dipoles were 28% under the measured one on Cu(111), and 76% under on Pt(111). In PBEsol tests, steps' energies on Cu(111), Cu(100), Ru(0001), Mo(110) and Ir(111) stayed within ±1.5% in slabs 16 to 24 Å thick. Al's were up to 17% higher at 18 Å than at 24 Å with a denser k-mesh and wider smearing, and their dipoles were up to 3.5 times as large, or of the other sign. From 24 to 36 Å, four of Al's then stayed within ±3%, though their dipoles still moved by 10 to 28%. One on Ir(110) varied by ±9% from 18 to 30 Å, one on Pb(100) by ±10% from 18 to 24 Å, and one on Pb(111) by ±13% from 18 to 36 Å. On wide terraces of Cu and Ag, a k-mesh 1.7 times as dense each way moved them by 1 to 3%. Relaxing in each method moved those on Cu, Ru, Mo and TiN(100) by at most 0.5%. None of 13 steps found a lower structure when shaken in a cell twice as long.", "endings": [{"ending": "the first, in which the atom with fewest neighbours is N, with 3, and each period has 0.33 fewer N atoms than the crystal and its terraces would have", "step_energy_meV_per_period": {"r²SCAN+rVV10": -400, "PBEsol": -650, "RPBE": -577, "LDA": -671}, "step_energy_meV_per_ang": {"r²SCAN+rVV10": -133.7, "PBEsol": -218.2, "RPBE": -190.7, "LDA": -227.0}, "agreement": "The methods agree on its sign, and their range is 47% of their mean.", "step_energy_at_the_Ti-rich_limit_meV_per_period": {"r²SCAN+rVV10": -1082, "PBEsol": -1298, "RPBE": -1089, "LDA": -1397}, "step_energy_at_the_N-rich_limit_meV_per_period": {"r²SCAN+rVV10": 282, "PBEsol": -2, "RPBE": -66, "LDA": 55}, "changes_in_PBEsol's_energy_per_period_in_numerical_checks": {"a slab about 13 Å thick in place of 18": "+0 meV (0%)", "a k-mesh about 1.25 times as coarse each way": "+0 meV (0%)", "the two flat slabs of the nearest thicknesses in place of the line through all": "-1 meV (0%)"}, "trial_with_spin": "In r²SCAN+rVV10, on the relaxation's k-mesh and begun with 1 μB on each transition-metal atom, the thinner slab kept no moment over 0.05 μB.", "vicinal_face's_surface_energy_J_per_m2": {"r²SCAN+rVV10": 2.652, "PBEsol": 2.642, "RPBE": 1.953, "LDA": 2.92}, "vicinal_face's_work_function_eV": {"r²SCAN+rVV10": 4.51, "PBEsol": 4.52, "RPBE": 4.34, "LDA": 4.8}, "step_dipole_debye_per_period": {"r²SCAN+rVV10": 1.06, "PBEsol": 0.98, "RPBE": 0.998, "LDA": 0.964}, "change_in_PBEsol's_dipole_on_the_thinner_slab": "+0.014 debye (1%)", "in_PBEsol": {"missing_neighbours_per_period_beyond_the_terraces'": 0.0, "fall_in_the_step's_energy_by_relaxation_meV_per_period": -1209, "slab": {"face": "(113)", "atoms": {"N": 13, "Ti": 12}, "thickness_in_the_terrace's_layers": 7.2, "cell_ang": [[2.978, 0.0, 0.0], [1.489, 4.938, 0.0], [0.0, 0.0, 27.2]], "upper_face's_atoms_that_lack_neighbours": ["N at 2.23 1.32 21.03; 3 neighbours; moved by +0.00 +0.20 -0.19; bonds -8.8%", "Ti at 0.74 2.39 20.48; 5 neighbours; moved by +0.00 -0.08 -0.10; bonds -4.2%; d centre -3.79 eV", "N at 2.23 3.83 19.91; 5 neighbours; moved by +0.00 +0.01 -0.03; bonds -0.4%"]}}}, {"ending": "the second, in which the atom with fewest neighbours is Ti, with 3, and each period has 1.3 fewer N atoms than the crystal and its terraces would have", "step_energy_meV_per_period": {"r²SCAN+rVV10": 214, "PBEsol": -363, "RPBE": -257, "LDA": -370}, "step_energy_meV_per_ang": {"r²SCAN+rVV10": 71.4, "PBEsol": -121.8, "RPBE": -85.0, "LDA": -125.1}, "agreement": "The methods disagree on its sign.", "step_energy_at_the_Ti-rich_limit_meV_per_period": {"r²SCAN+rVV10": -2514, "PBEsol": -2954, "RPBE": -2303, "LDA": -3274}, "step_energy_at_the_N-rich_limit_meV_per_period": {"r²SCAN+rVV10": 2941, "PBEsol": 2229, "RPBE": 1789, "LDA": 2534}, "changes_in_PBEsol's_energy_per_period_in_numerical_checks": {"a slab about 13 Å thick in place of 18": "-28 meV (8%)", "a k-mesh about 1.25 times as coarse each way": "+0 meV (0%)", "the two flat slabs of the nearest thicknesses in place of the line through all": "+5 meV (1%)"}, "trial_with_spin": "In r²SCAN+rVV10, on the relaxation's k-mesh and begun with 1 μB on each transition-metal atom, the thinner slab kept up to 0.48 μB on an atom, and changed in energy by -44 meV for each period of step, with its terrace and all that lies beneath.", "vicinal_face's_surface_energy_J_per_m2": {"r²SCAN+rVV10": 3.314, "PBEsol": 2.955, "RPBE": 2.29, "LDA": 3.253}, "vicinal_face's_work_function_eV": {"r²SCAN+rVV10": 3.5, "PBEsol": 3.37, "RPBE": 3.22, "LDA": 3.58}, "step_dipole_debye_per_period": {"r²SCAN+rVV10": 1.458, "PBEsol": 1.429, "RPBE": 1.449, "LDA": 1.435}, "change_in_PBEsol's_dipole_on_the_thinner_slab": "-0.002 debye (0%)", "in_PBEsol": {"missing_neighbours_per_period_beyond_the_terraces'": 0.0, "fall_in_the_step's_energy_by_relaxation_meV_per_period": -1683, "slab": {"face": "(113)", "atoms": {"N": 12, "Ti": 13}, "thickness_in_the_terrace's_layers": 7.8, "cell_ang": [[2.978, 0.0, 0.0], [1.489, 4.938, 0.0], [0.0, 0.0, 27.2]], "upper_face's_atoms_that_lack_neighbours": ["Ti at 2.98 3.67 21.03; 3 neighbours; moved by +0.00 +0.08 -0.19; bonds -6.1%; d centre -2.73 eV", "N at 0.00 0.00 20.66; 5 neighbours; moved by +0.00 +0.00 +0.08; bonds -1.7%", "Ti at 1.49 1.26 19.91; 5 neighbours; moved by +0.00 -0.09 -0.03; bonds -0.3%; d centre -3.12 eV"]}}}], "terrace's_surface_energy_J_per_m2": {"r²SCAN+rVV10": 3.543, "PBEsol": 3.849, "RPBE": 2.943, "LDA": 4.207}, "terrace's_work_function_eV": {"r²SCAN+rVV10": 7.19, "PBEsol": 7.03, "RPBE": 6.82, "LDA": 7.31}, "crystal's_formation_energy_eV_per_formula_unit": {"r²SCAN+rVV10": -4.09, "PBEsol": -3.89, "RPBE": -3.07, "LDA": -4.36}, "bulk_lattices_ang": {"r²SCAN+rVV10": {"a": 4.235}, "PBEsol": {"a": 4.211}, "RPBE": {"a": 4.28}, "LDA": {"a": 4.181}}, "doubts": ["Some of these results are doubtful; see the notes after them."], "notes_on_the_results": {"doubts": ["Of the second ending: In r²SCAN+rVV10, spin lowers the thinner slab by 44 meV for each period of step, so that method's values, which are without spin, aren't of its lowest state. The other methods weren't tried with spin.", "The energy is negative in r²SCAN+rVV10, PBEsol, RPBE and LDA, by which the unreconstructed terrace may be unstable against forming steps."]}, "run_times": ["r²SCAN+rVV10 fit of a bulk lattice, in VASP, 2 runs (2 atoms): 189 to 1,588 s each on 16 vCPUs (AMD EPYC).", "PBEsol fit of a bulk lattice, in VASP, 2 runs (2 atoms): 48 to 453 s each on 16 vCPUs (AMD EPYC).", "RPBE fit of a bulk lattice, in VASP, 2 runs (2 atoms): 60 to 341 s each on 16 vCPUs (AMD EPYC).", "LDA fit of a bulk lattice, in VASP, 2 runs (2 atoms): 68 to 409 s each on 16 vCPUs (AMD EPYC).", "PBEsol relaxation of a slab, in VASP, 13 runs (7 to 25 atoms): 176 to 2,213 s each on 16 vCPUs (AMD EPYC, Intel Xeon).", "r²SCAN+rVV10 single point of a slab, in VASP, 15 runs (7 to 25 atoms): 226 to 2,662 s each on 16 vCPUs (AMD EPYC).", "r²SCAN+rVV10 fit of a bond length, in VASP (2 atoms): 509 s on 16 vCPUs (AMD EPYC).", "PBEsol single point of a slab, in VASP, 16 runs (7 to 25 atoms): 128 to 1,113 s each on 16 vCPUs (AMD EPYC, Intel Xeon).", "PBEsol fit of a bond length, in VASP (2 atoms): 61 s on 16 vCPUs (AMD EPYC).", "RPBE single point of a slab, in VASP, 15 runs (7 to 25 atoms): 121 to 1,559 s each on 16 vCPUs (AMD EPYC, Intel Xeon).", "RPBE fit of a bond length, in VASP (2 atoms): 78 s on 16 vCPUs (AMD EPYC).", "LDA single point of a slab, in VASP, 12 runs (7 to 25 atoms): 123 to 1,494 s each on 16 vCPUs (AMD EPYC, Intel Xeon).", "LDA fit of a bond length, in VASP (2 atoms): 56 s on 16 vCPUs (AMD EPYC)."]}